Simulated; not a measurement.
{"formula": "CoPSe", "space_group": "Pbca", "property": "band gap", "method": {"name": "HSE06, without phonons or spin–orbit coupling, but for the values that name the coupling", "program": "dft", "known_error": "In our tests on eight compounds of Cr, Fe, Co or Ni without moments, HSE06's gap was always wider than the measured one, by 0.5 to 2.3 eV, about as much as it lay above plain r²SCAN's."}, "notes": ["If this gap lies between the filled and the empty d levels of Co, HSE06 may overstate it, since in pyrite it sets such levels over 1 eV farther apart than GW does (Zhang and Jiang, 2021, Front. Chem. 9, 747972).", "HSE06's band edges were sought on its k-mesh, at points where the ground state's bands lie at or near their edges, and where its own levels pointed to a narrower gap. So a place that symmetry doesn't fix is usually taken from those bands, and is only rough.", "Coordinates of k are in the reciprocal axes of the conventional cell."], "values": {"band_gap_eV": 1.47, "gap_type": "indirect", "valence_top_at": "near k = (0, 0.34, 0.23)", "conduction_bottom_at": "Γ", "least_direct_gap_eV": 1.79, "least_direct_gap_at": "near k = (0.01, 0.32, 0.12)", "band_gap_with_spin_orbit_eV": 1.47}, "structure": {"cell": {"a": 5.577, "b": 5.659, "c": 11.191}, "sites": [["Co", "8c", 0.0135, 0.1787, 0.1198], ["P", "8c", 0.1264, 0.6807, 0.5648], ["Se", "8c", 0.1184, 0.0703, 0.3237]], "relaxed_in": "r²SCAN", "starting_structure": "a calculated one from the Materials Project"}, "ground_state": {"method": "r²SCAN", "program": "dft", "energy_above_hull_meV_per_atom": 0, "band_gap_eV": 0.86, "magnetic_order": "none"}, "notes_on_the_results": {"notes": ["Spin–orbit coupling doesn't change the gap in r²SCAN on this structure, and so is taken not to change HSE06's."]}, "run_times": {"this_property": ["HSE06 single point with band energies (24 atoms, 75 k-points, bands at 12 k-points): 72 s on 32 vCPUs (AMD EPYC).", "r²SCAN+SOC single point with band energies (24 atoms, 48 k-points, with a search for the band edges over many further k-points): 32 s on 16 vCPUs (AMD EPYC).", "Together these used 47 vCPU-minutes.", "Of these, the runs added for a study of the band edges with spin–orbit coupling (methods run: r²SCAN+SOC) used 8.5 vCPU-minutes.", "A calculation may also rest on runs that weren't added for it."]}}